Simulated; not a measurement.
{"property": "capture of carriers at a defect's level", "host": "zinc-blende GaAs", "formula": "GaAs", "space_group": "F-43m", "defect": "As on a site of Ga next to Cu on a site of Ga", "symbol": "As_Ga–Cu_Ga", "level": "(0/-1)", "series": ["Capture at the levels of As_Ga–Cu_Ga in zinc-blende GaAs", "Capture at the (0/-1) level of As_Ga in zinc-blende GaAs, alone and with a neighbouring defect", "Capture at the (0/-1) level of Cu_Ga in zinc-blende GaAs, alone and with a neighbouring defect"], "method": "Every value is calculated by DFT, and not measured, in our plane-wave PAW DFT code. Each is under its method's name: the screened hybrid HSE06; DD-r²SCAN, which is r²SCAN with a share of 1/ε∞ = 0.086 of unscreened exact exchange; the middle-range hybrid HISS; or plain r²SCAN, whose gap is too narrow. The cell has 216 sites, on r²SCAN's lattice, with one mean-value k-point and smooth cutoffs centred on 360 eV (HSE06 and HISS) and 450 eV (DD-r²SCAN and r²SCAN). The defect's runs and the band edges take large frozen cores for As. Each charge's start came from a search of many sites, shapes and spins in r²SCAN and HSE06, on an earlier build. HSE06 relaxed those starts. To find two states that a downhill path joins, one charge's structure is then given the other charge and relaxed. Each method relaxed both states at those spins, and followed each along the line through the minima, with closed shells kept unpolarised. Lower electronic states were searched for at both minima's structures, and not at the other points. The points take a looser SCF tolerance than the default, which moved a test's energy by under 0.2 meV. Where the carrier leaves its orbital on the defect, the difference of the two curves is extended as a straight line. Levels have Kumagai and Oba's correction (Phys. Rev. B 89, 195205), and count from that method's own band edges. The ions beyond the cell are added, as a second vibration that a point charge displaces, to the relaxation energies, Huang–Rhys factors, light, barriers and cross-sections. Cross-sections follow Alkauskas, Yan and Van de Walle (Phys. Rev. B 90, 075202), on each method's anharmonic curves. All take HSE06's electron–phonon coupling with the bands within 26 meV of the edge, uncorrected for the cell's charge, and a point charge's Sommerfeld factor at HSE06's harmonic mean mass. That analysis is by our own code. There is no spin–orbit coupling, dispersion term, vibrational entropy or narrowing of the gap by vibrations.", "lab_check": {"result": "This kind missed most of the marks that were set before it was compared with measurements. Only its levels passed. The figures are HSE06's, mostly for Si, Ge and GaN, and no gate oxide or silicon nitride was checked.", "levels": "Passed in HSE06 and DD-r²SCAN, and missed in the other two. 55 of 57 were found, and missed by 0.13 eV on average (10% of the gap), and by up to 0.67. DD-r²SCAN's missed by 0.13, HISS's by 0.18 and r²SCAN's by 0.28. Differences within a host missed by 0.14 eV, which is 90% of their mean size, though those over 0.2 eV had the right sign in 93% of pairs. The only three in oxides (Ga₂O₃ and ZnO) were all about 0.4 eV too shallow (34 to 71% of their depth). HSE06's gaps of GaN and AlN are 8% too narrow, and the other hybrids' 5 to 16% too wide. Oxides' gaps may be further off.", "relaxation_energies": "Missed. 20 were too large by 0.17 eV on average (53% of the measured mean), as an offset and not a factor, and the other hybrids' were larger still. In GaN about 0.07 eV of that comes from how the measured ones are defined. Changes within a host were good to 28%, and those over 0.1 eV had the right sign in 96% of pairs. Ten phonon energies were 37% too low, largely as they leave out the ions beyond the cell.", "light": "Missed. All 16 energies were too low, by 0.45 eV on average (17%; DD-r²SCAN's missed by 12% and HISS's by 11%) and by up to 1.3 in ZnO, though changes over 0.2 eV within a host all had the right sign. Ten widths in GaN were within 11% on average, but their order was unreliable.", "cross_sections": "Missed badly. 30 of 44 got a value. The 16 that release under three times their relaxation energy were off by a median factor of 10, and by up to 10⁵. The other 14 were off by a median factor of about 6,000, and by up to 10¹⁰ or more, nearly all too low, as were all 7 at attractive centres.", "barriers": "Missed. The cross-sections' own had a value for only 11, which missed by 0.02 eV on average, or as much as their size. Of the 16 classical barriers on the curves, 8 were under 0.1 eV, and the rest were 0.12 to 2.3 eV. So a high barrier or a small cross-section here doesn't show that the real capture is slow."}, "known_error": "A random sample, of 69 levels of 25 defects, was repeated in HSE06 in a cell about twice as large, at one k-point. In gaps over 2 eV the levels moved by 0.3% of the gap on average, the relaxation energies by 1.5% of their mean and the barriers by 5% of theirs. In narrower gaps those were 1.3%, 7% and 27%, the last mostly in a few cases. Cross-sections typically moved under twofold, but at worst by over 10⁵ (in Ge). By the later, fuller set of those repeats, about one in nine distances between the minima, and one in seven Huang–Rhys factors, moved by 10% or more. Searching 26 crossings in all coordinates changed their barriers by about 20% of their mean, and lowered 5 by over 0.1 eV. In a small cell, VASP's HSE06 repeated 172 sums of the two relaxation energies to 0.3% of their mean in the wider gaps, and to 0.5% in the narrower. In one more it ended in another electronic state, and was 55% higher. A barrier that rests on an extended curve is rough. Searching 61 defects again, with three times the random moves, found a lower state at 7 of their 183 stable charges (4%).", "definitions": "Q is the mass-weighted distance along the straight line from the higher charge's minimum (x = 0) to the lower's (x = 1). A charge's relaxation energy is its energy at the other's structure above its own minimum. Its phonon energy is from the cell's curvature along Q about that minimum, and its Huang–Rhys factor counts the phonons in its relaxation. A barrier on the curves is the least classical energy at which the two states meet, with the carrier at its band's edge. Tunnelling or a crossing off the line can make a real activation energy far lower, and a repulsive centre's field adds to it. Marcus's is (released − λ)²/4λ, for the mean relaxation energy λ, where the two are within twofold. A capture is inverted if it releases more than the final charge's relaxation energy. Light's energies are vertical ones, between the level and that band's edge. They're given where they lie in the gap and both charges keep the carrier on the defect, and don't show that it glows. A width is at half height, for a Gaussian. It takes one vibration along the line for all those in the cell, and so is narrower than they would give wherever soft and stiff ones both take part. A cross-section is for direct capture by many phonons alone, into one final structure, and is the coefficient over √(3kT/m), with the density-of-states mass. It leaves out capture through excited or hydrogen-like states, other vibrations, Auger capture and light, so a real one can be far larger. The carrier is taken to be in its band, though many oxides trap holes by themselves. A host's atom between the sites, with an empty site beside it, has sometimes just swung aside by about 1 Å, with its bonds whole. A small v is a vacancy.", "notes_with_values_in_HSE06_unless_they_name_another_method": ["Some of these results are doubtful; see the notes after them."], "band_gap_eV": {"HSE06": 1.35, "DD-r²SCAN": 1.35, "HISS": 1.72, "r²SCAN": 0.96}, "level_above_valence_band_eV": {"HSE06": 1.03, "DD-r²SCAN": 0.96, "HISS": 1.23, "r²SCAN": 0.75}, "distance_between_the_minima_u½Å": {"HSE06": 2.14, "DD-r²SCAN": 2.13, "HISS": 2.19, "r²SCAN": 2.04}, "longest_move_of_an_atom_Å": {"HSE06": 0.1, "DD-r²SCAN": 0.1, "HISS": 0.11, "r²SCAN": 0.1}, "part_of_each_relaxation_energy_from_ions_beyond_the_cell_eV": 0.01, "states": [{"charge": 0, "net_spin_μB": 0, "structure_in_HSE06": "One As lies on a 4-fold site of Ga, with 4 As at 2.47 to 2.48 Å. One Cu lies on a 4-fold site of Ga, with 4 As at 2.35 to 2.37 Å. Those two atoms are 3.98 Å apart.", "relaxation_energy_eV": {"HSE06": 0.17, "DD-r²SCAN": 0.16, "HISS": 0.19, "r²SCAN": 0.14}, "phonon_energy_meV": {"HSE06": 17, "DD-r²SCAN": 17, "HISS": 18, "r²SCAN": 16}, "Huang_Rhys_factor": {"HSE06": 9.4, "DD-r²SCAN": 9.3, "HISS": 10.0, "r²SCAN": 8.3}}, {"charge": -1, "net_spin_μB": 1, "structure_in_HSE06": "One As lies on a 4-fold site of Ga, with 4 As at 2.49 to 2.56 Å. One Cu lies on a 4-fold site of Ga, with 4 As at 2.36 to 2.37 Å. Those two atoms are 4.00 Å apart.", "relaxation_energy_eV": {"HSE06": 0.16, "DD-r²SCAN": 0.16, "HISS": 0.19, "r²SCAN": 0.14}, "phonon_energy_meV": {"HSE06": 16, "DD-r²SCAN": 16, "HISS": 17, "r²SCAN": 16}, "Huang_Rhys_factor": {"HSE06": 9.3, "DD-r²SCAN": 9.2, "HISS": 10.0, "r²SCAN": 8.2}}], "electron_capture": {"reaction": "As_Ga–Cu_Ga(0) + e⁻ → As_Ga–Cu_Ga(-1)", "centre": "neutral", "energy_released_eV": {"HSE06": 0.32, "DD-r²SCAN": 0.38, "HISS": 0.49, "r²SCAN": 0.2}, "barrier_on_the_curves_eV": {"HSE06": 0.05, "DD-r²SCAN": 0.1, "HISS": 0.15, "r²SCAN": 0.01}, "Marcus's_barrier_eV": {"HSE06": 0.04, "DD-r²SCAN": 0.08, "HISS": 0.12, "r²SCAN": 0.01}, "emitted_light_eV": {"HSE06": 0.16, "DD-r²SCAN": 0.23, "HISS": 0.3, "r²SCAN": 0.07}, "its_width_at_0_K_eV": {"HSE06": 0.12, "DD-r²SCAN": 0.12, "HISS": 0.14}, "absorbed_light_that_frees_the_carrier_eV": {"HSE06": 0.49, "DD-r²SCAN": 0.55, "HISS": 0.68, "r²SCAN": 0.35}, "direct_multiphonon_cross_section_at_300_K_cm²": {"HSE06": 1e-14, "DD-r²SCAN": 2.6e-15, "HISS": 5.6e-16, "r²SCAN": 2.7e-14}, "its_range_among_the_hybrids_in_decades": 1.3, "in_HSE06": {"coupling_eV_per_u½Å": 0.035, "coupling_taken_at": "As_Ga–Cu_Ga(-1)", "Sommerfeld_factor_at_300_K": 1.0, "coefficient_at_300_K_cm³_per_s": 4.9e-07, "cross_section_cm²": {"150 K": 6.1e-15, "450 K": 1.2e-14}, "its_activation_energy_near_300_K_eV": 0.01}}, "hole_capture": {"reaction": "As_Ga–Cu_Ga(-1) + h⁺ → As_Ga–Cu_Ga(0)", "centre": "attractive", "energy_released_eV": {"HSE06": 1.03, "DD-r²SCAN": 0.96, "HISS": 1.23, "r²SCAN": 0.75}, "barrier_rests_on_an_extended_curve_in": "HSE06, DD-r²SCAN, HISS and r²SCAN", "barrier_on_the_curves_eV": {"HSE06": 1.25, "DD-r²SCAN": 1.15, "HISS": 1.69, "r²SCAN": 0.68}, "Marcus's_barrier_eV": {"HSE06": 1.14, "DD-r²SCAN": 1.0, "HISS": 1.42, "r²SCAN": 0.67}, "emitted_light_eV": {"HSE06": 0.86, "DD-r²SCAN": 0.8, "HISS": 1.04, "r²SCAN": 0.61}, "its_width_at_0_K_eV": {"HSE06": 0.13, "DD-r²SCAN": 0.13, "HISS": 0.14, "r²SCAN": 0.12}, "absorbed_light_that_frees_the_carrier_eV": {"HSE06": 1.19, "DD-r²SCAN": 1.12, "HISS": 1.42, "r²SCAN": 0.89}, "doubts_on_the_cross_section": "In HSE06 the capture releases over three times its relaxation energy, where one vibration gives far too little, and other routes usually take over. An attractive centre often captures much faster through its hydrogen-like states.", "direct_multiphonon_cross_section_at_300_K_cm²": {"HSE06": "under 1e-24", "DD-r²SCAN": "under 1e-24", "HISS": "under 1e-24", "r²SCAN": 1.7e-22}, "in_HSE06": {"coupling_eV_per_u½Å": 0.006, "coupling_taken_at": "As_Ga–Cu_Ga(0)", "Sommerfeld_factor_at_300_K": 4.5}}, "agreement_between_methods": {"the_level_lies": {"in the gap's upper half": "HSE06, DD-r²SCAN, HISS and r²SCAN"}, "the_lower_barrier_on_the_curves_is": {"the electron's": "HSE06, DD-r²SCAN, HISS and r²SCAN"}, "the_electron's_capture_is": {"inverted": "HSE06, DD-r²SCAN, HISS and r²SCAN"}, "the_hole's_capture_is": {"inverted": "HSE06, DD-r²SCAN, HISS and r²SCAN"}, "range_of_λ_among_the_hybrids_as_percent_of_its_mean": 17}, "atoms_in_HSE06": {"orbital_that_takes_the_carrier": "By Löwdin's projections at x = 0.5 and one k-point, which can make like atoms differ, it has 16% on As1 (mostly s), 14% on As8 (mostly p), 14% on As7 (mostly p), 13% on As6 (mostly p) and 8% on As2 (mostly p), and 11% on the half of the atoms that is furthest from the defect.", "bonds_and_near_distances_that_change_most_Å_from_0_to_-1": ["As8–As1 2.479 → 2.555", "As7–As1 2.479 → 2.555", "As6–As1 2.478 → 2.546", "Ga2–As8 2.540 → 2.489", "As7–Ga1 2.540 → 2.489", "Ga3–As8 2.507 → 2.462"], "columns": "atom | place at x = 0, in Å from the defect's middle | move to x = 1, in Å | moments at x = 0 and 1, in μB | Bader charges likewise", "nearest_atoms": ["As1 | 1.41 0.04 1.41 | 0.02 -0.03 0.02 | 0.00 0.09 | 0.05 0.14", "Cu1 | -1.41 -0.04 -1.41 | 0.01 -0.01 0.01 | 0.00 0.02 | 0.17 0.18", "As2 | -0.07 1.36 -0.07 | 0.02 -0.01 0.02 | 0.00 0.08 | -0.39 -0.46", "As3 | -2.81 -1.38 -0.05 | 0.01 -0.01 0.01 | 0.00 0.00 | -0.72 -0.72", "As4 | -0.05 -1.38 -2.81 | 0.01 -0.01 0.01 | 0.00 0.00 | -0.72 -0.72", "As5 | -2.76 1.36 -2.76 | 0.00 -0.01 0.00 | 0.00 0.01 | -0.70 -0.71", "As6 | 2.87 1.40 2.87 | 0.03 0.08 0.03 | 0.00 0.14 | -0.55 -0.63", "As7 | 2.82 -1.43 0.00 | 0.04 -0.04 -0.08 | 0.00 0.15 | -0.53 -0.61", "As8 | 0.00 -1.43 2.82 | -0.08 -0.04 0.04 | 0.00 0.16 | -0.53 -0.61", "Ga1 | 1.33 -2.84 -1.49 | 0.03 -0.01 -0.01 | 0.00 0.01 | 0.80 0.80", "Ga2 | -1.49 -2.84 1.33 | -0.01 -0.01 0.03 | 0.00 0.01 | 0.80 0.80", "Ga3 | -1.43 0.04 4.26 | -0.02 -0.03 0.01 | 0.00 0.01 | 0.80 0.81"]}, "curves_in_HSE06": {"columns": "x | Q in u½Å | the cell's energy in eV above its own minimum, of As_Ga–Cu_Ga(0) | of As_Ga–Cu_Ga(-1). Brackets mark a point that the curve leaves out, as one charge's electrons are changing their state there or before it, and a dash one that wasn't obtained.", "points": ["-3.86 | -8.25 | 2.611 | –", "-2.88 | -6.15 | 1.411 | (2.151)", "-1.92 | -4.10 | 0.610 | (1.220)", "-0.95 | -2.02 | 0.145 | 0.546", "0.00 | 0.00 | 0.000 | 0.145", "0.25 | 0.53 | 0.010 | 0.081", "0.50 | 1.07 | 0.039 | 0.036", "0.75 | 1.60 | 0.087 | 0.009", "1.00 | 2.14 | 0.153 | 0.000", "1.98 | 4.23 | 0.585 | 0.140", "3.03 | 6.48 | 1.332 | 0.599", "4.11 | 8.79 | (2.372) | 1.395", "5.27 | 11.25 | (3.615) | 2.592"]}, "repeats": {"HSE06_in_64_sites_at_one_k_point": {"level_above_valence_band_eV": 0.97, "distance_u½Å": 2.48, "relaxation_energies_eV": [0.2, 0.18], "barriers_eV": {"electron": 0.08}, "sum_of_that_cell's_own_two_relaxation_energies_at_those_structures_eV": {"HSE06 in our DFT code": 0.327, "HSE06 in VASP 6.6.1, at 600 eV": 0.326}}}, "host_crystal": {"primitive_cell_Å": ["2.8340 -2.8341 0.0000", "-2.8340 0.0000 -2.8340", "2.8340 2.8341 0.0000"], "supercell_matrix": [[3, 6, 3], [3, 0, 3], [3, 0, -3]], "nearest_image_Å": 17, "means_over_directions_in_r²SCAN": {"optical_permittivity": 11.67, "static_permittivity": 13.6, "mean_longitudinal_optical_phonon_meV": 36}, "masses_of_one_band_and_valley_in_HSE06": {"electron": {"density_of_states": 0.061, "harmonic_mean": 0.061}, "hole": {"density_of_states": 0.58, "harmonic_mean": 0.13}}}, "notes_on_the_results": {"notes_with_values_in_HSE06_unless_they_name_another_method": ["In this host bonds that should be equal can come out slightly unequal. "]}, "run_times": ["HSE06 relaxation and search for lower electronic states in our DFT code, 3 runs (216 atoms): 35 to 41 s each on one H100.", "HSE06 in our DFT code: both charges' relaxations, the points of both curves, and the searches for lower electronic states, 2 runs (64 to 216 atoms): 78 to 337 s each on one H100.", "HSE06 relaxation of the perfect supercell, and band edges in the primitive cell, in our DFT code, 2 runs (64 to 216 atoms): 9 to 17 s each on one H200.", "HSE06 electron–phonon couplings with the band edges in our DFT code (216 atoms): 246 s on one H100.", "DD-r²SCAN in our DFT code: both charges' relaxations, the points of both curves, and the searches for lower electronic states (216 atoms): 436 s on one H100.", "DD-r²SCAN relaxation of the perfect supercell, and band edges in the primitive cell, in our DFT code (216 atoms): 23 s on one H100.", "HISS in our DFT code: both charges' relaxations, the points of both curves, and the searches for lower electronic states (216 atoms): 446 s on one H100.", "HISS relaxation of the perfect supercell, and band edges in the primitive cell, in our DFT code (216 atoms): 28 s on one H200.", "r²SCAN in our DFT code: both charges' relaxations, the points of both curves, and the searches for lower electronic states (216 atoms): 2,621 s on 32 vCPUs (AMD EPYC 9755).", "r²SCAN relaxation of the perfect supercell, and band edges in the primitive cell, in our DFT code (216 atoms): 41 s on 32 vCPUs (AMD EPYC)."]}